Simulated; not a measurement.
{"property": "hyperfine couplings of a paramagnetic defect, as ESR and ENDOR would see them", "host": "α-Al₂O₃", "formula": "Al2O3", "defect": "Y on a site of Al next to an interstitial H", "symbol": "Y_Al–H_i", "charge": 0, "spin_S": "1/2", "method": "Every coupling is calculated by DFT, and not measured, in the plane-wave PAW program VASP 6.6.1 (a patched build), with the tensors as in Szász, Hornos, Marsman and Gali (Phys. Rev. B 88, 075202). Each is under its method's name: the screened hybrid HSE06; DD-PBE0, an unscreened hybrid with a share of 1/ε∞ = 0.322 of exact exchange (with ε∞ from r²SCAN in our DFT code); the meta-GGA r²SCAN; or the GGA PBEsol. With less exact exchange a trapped carrier tends to spread further. The cell has 190 sites, on r²SCAN's lattice from our DFT code, with the Γ point alone, a cutoff of 400 eV and the PAW files Al_GW, H, O and Y_sv. The starting structure and the spin came from an earlier search over sites, shapes and spins, in r²SCAN and HSE06 in our DFT code. HSE06 relaxed it at that spin, aiming at forces under 0.05 eV/Å. Each method was then made self-consistent at that one structure and spin, from HSE06's orbitals. The contact term includes VASP's perturbative term for the core's polarisation at O, which VASP finds with a GGA's potential in every method. It leaves out the frozen core's polarisation at Al and Y. The calculation is scalar-relativistic, with no spin–orbit coupling, and so has no g shift and no orbital term. It has no vibrations either. Nuclear spins, moments and abundances are from EasySpin's table, after Stone (IAEA INDC(NDS)-0658 and 0650).", "lab_check": "For nuclei other than transition-metal guests' own, the method passed its check against 73 measured couplings of 45 centres: HSE06's median error in a coupling's size was 7%, with 65 within 30%. DD-PBE0's was 7%, r²SCAN's 10% and PBEsol's 19%. HSE06's median error in 16 measured quadrupole couplings' sizes was 8%, and 58 of 71 centres had the point group of their source's model. Signs weren't checked, and many of the measured values were read from abstracts or from others' tables. Another 8 measured centres have no finished calculation.", "known_error": "In tests in HSE06 on a few centres, the largest coupling of the atom with the most spin changed by up to 7% in a cell twice as large (5 centres, in SiC, AlN, Si₃N₄ and HfO₂), by up to 3% with a higher cutoff and finer grids (9 centres), and by under 1% when relaxed further (10). In the first two of those tests, weaker couplings changed by up to 11% and 6%. All of those were at the Γ point. For five more centres in smaller cells of InGaZnO₄, In₂O₃ and ZnO, three of them at a mean-value point, the higher cutoff and finer grids changed none by over 4%. In narrower gaps the spin reaches further, and the errors are larger: for Se⁺ in Si, in PBEsol, 512 sites on a mesh changed the nearest Si's coupling by about 20%, and a weaker one by over a factor of two. Each PAW file was tested on a few small radicals or free ions, against all-electron X2C in PySCF in the same functional, with the coupling's operator by our own code. Each isotope below has VASP's error in a for the worst test with s-like spin, and for the worst with pure p or d spin, whose a comes from polarisation alone, where there was such a test. Those errors are percentages of the all-electron HSE06 value, and a positive one lies on the side away from zero. With p or d spin, much of r²SCAN's and PBEsol's difference from HSE06 in a is this error in the core's treatment, so b and the atoms' spins compare the functionals more fairly. The field gradients weren't tested in that way. Quadrupole couplings of B, Zn, Ga, Ge and In may be somewhat off. Searching 61 defects again, with three times the random moves, found a lower state at 7 of their 183 stable charges (4%).", "definitions": "Couplings are for H = S·A·I, with the state's whole spin S, and include the sign of the isotope's magnetic moment. The isotropic part a is the contact term. The axial part b is half of the dipolar principal value of largest size, so an axial tensor has a + 2b along its axis and a − b across it. At g = 2, 28.0 MHz splits a line by 1 mT. Vzz is the electric field gradient's principal value of largest size, and η is |Vxx − Vyy|/|Vzz|. In the methods other than HSE06, b and Vzz are from the principal values whose axes lie nearest to HSE06's. An atom's spin is the net spin, in electrons, of all the space that is nearer to it than to any other atom, so a vacancy's is shared among its neighbours. The parts by angular momentum are those within its PAW sphere, which misses much of a diffuse orbital and can take in some of a neighbour's. Places are in Å from the defect's middle. They and the axes are in the Cartesian frame of the primitive cell below. A small v is a vacancy.", "notes": ["In the search this charge was never the lowest, at any Fermi level in the gap, so it would be seen only out of equilibrium, as after light or irradiation.", "The quadrupole coupling of Al may be somewhat too small, through its PAW file."], "structure_in_HSE06": {"in_words": "One H lies between the sites, with 2 Al at 1.91 to 2.00 Å and 6 O at 2.00 to 2.11 Å. One Y lies on a 6-fold site of Al, with 6 O at 2.06 to 2.29 Å. Those two atoms are 2.78 Å apart.", "atoms_as_element_x_y_z_spin": ["H -1.17 -0.69 0.28 0.66", "Y 1.17 0.69 -0.28 0.00", "Al -1.21 -0.68 2.19 0.00", "O -0.79 0.86 -0.92 0.05", "Al -1.29 -0.71 -1.72 0.00", "O -0.27 -2.08 -0.86 0.05", "O -1.97 -2.20 1.35 0.06", "O 0.50 -0.67 1.43 0.06", "O -2.18 0.74 1.36 0.05", "O 2.06 -1.07 -0.87 0.00", "O 2.25 2.35 -0.88 0.00", "O -2.94 -0.79 -0.86 0.04", "O 0.36 2.00 1.39 0.00", "O 2.70 0.75 1.40 0.00"]}, "spin_on_all_atoms_by_element": {"HSE06": {"Al": 0.02, "H": 0.66, "O": 0.32, "Y": 0.0}, "DD-PBE0": {"Al": 0.01, "H": 0.67, "O": 0.32, "Y": 0.0}, "r²SCAN": {"Al": 0.02, "H": 0.66, "O": 0.33, "Y": 0.0}, "PBEsol": {"Al": 0.03, "H": 0.61, "O": 0.36, "Y": 0.0}}, "isotopes": {"¹H": {"I": "1/2", "γ/2π_MHz/T": 42.577, "natural_abundance_percent": 99.9885, "tests_on_radicals": {"with s-like spin": {"all_electron_a_in_HSE06_MHz": 1440, "VASP's_error_percent": {"HSE06": 0, "r²SCAN": 1, "PBEsol": 0}}}}, "⁸⁹Y": {"I": "1/2", "γ/2π_MHz/T": -2.095, "natural_abundance_percent": 100.0, "tests_on_radicals": {"with pure d spin": "none", "with s-like spin": {"all_electron_a_in_HSE06_MHz": -782, "VASP's_error_percent": {"HSE06": 3, "r²SCAN": 4, "PBEsol": 3}}, "VASP's_error_in_b_in_HSE06_percent": 8}}, "¹⁷O": {"I": "5/2", "γ/2π_MHz/T": -5.774, "Q_barn": -0.0256, "natural_abundance_percent": 0.038, "tests_on_radicals": {"with s-like spin": {"all_electron_a_in_HSE06_MHz": -275, "VASP's_error_percent": {"HSE06": 3, "r²SCAN": 15, "PBEsol": 6}}, "with pure p spin": {"all_electron_a_in_HSE06_MHz": -58.8, "VASP's_error_percent": {"HSE06": 5, "r²SCAN": 69, "PBEsol": 19}}, "VASP's_error_in_b_in_HSE06_percent": 2}}, "²⁷Al": {"I": "5/2", "γ/2π_MHz/T": 11.103, "Q_barn": 0.1466, "natural_abundance_percent": 100.0, "tests_on_radicals": {"with s-like spin": {"all_electron_a_in_HSE06_MHz": 640, "VASP's_error_percent": {"HSE06": -1, "r²SCAN": -5, "PBEsol": 0}}, "with pure p spin": {"all_electron_a_in_HSE06_MHz": -118, "VASP's_error_percent": {"HSE06": 4, "r²SCAN": 11, "PBEsol": -4}}, "VASP's_error_in_b_in_HSE06_percent": 0}}}, "about_the_shells": "No symmetry was imposed on the runs. The approximate point group has those of the crystal's operations that keep the nearby atoms within 0.07 Å (0.2 Å in a flexible network, if its bonds match), and the main spins and their couplings within 15%, in HSE06 or on a mesh if one was run. Spins and tensors are averaged over it, since the supercell and its k-point often have less symmetry than the defect. Where they split like nuclei by more than that, the group found is too low. A shell is the nuclei of one element that lie about as far from the defect's middle and whose principal values match within about 5% of the largest, by symmetry or by chance. Its values are their mean, and its place, neighbours and axis are those of one of them. Only the defect's own atoms, those with the most spin and the most strongly coupled are given, and none that lies nearly as close to the defect's image in the next cell. The values are for one frozen structure, whose spin can be gathered on fewer atoms than ESR finds. A real centre that hops or tunnels between like distortions shows their average, and one on another of the host's sites may differ.", "approximate_point_group": "C1", "shells": [{"nucleus": "¹H", "count": 1, "role": "the defect's own and the one with the most spin in HSE06", "place_Å": "-1.17 -0.69 0.28", "neighbours": "2 Al at 1.91 to 2.00 Å and 6 O at 2.00 to 2.11 Å", "spin_on_each_atom": {"HSE06": 0.662, "DD-PBE0": 0.67, "r²SCAN": 0.656, "PBEsol": 0.613}, "spin_in_its_sphere_in_HSE06": {"s": 0.367, "p": 0.001}, "isotropic_a_MHz": {"HSE06": 1413, "DD-PBE0": 1433, "r²SCAN": 1439, "PBEsol": 1272}, "axial_b_MHz": {"HSE06": 7.41, "DD-PBE0": 7.43, "r²SCAN": 7.61, "PBEsol": 7.35}, "principal_values_in_HSE06_MHz": [1428, 1407, 1403], "axis_of_b_in_HSE06": "0.01 0.06 1.00"}, {"nucleus": "⁸⁹Y", "count": 1, "role": "the defect's own", "place_Å": "1.17 0.69 -0.28", "from_the_nearest_atom_with_the_most_spin_Å": 2.78, "neighbours": "6 O at 2.06 to 2.29 Å", "spin_on_each_atom": {"HSE06": -0.002, "DD-PBE0": -0.002, "r²SCAN": -0.002, "PBEsol": -0.002}, "spin_in_its_sphere_in_HSE06": {"p": -0.002, "d": -0.003, "f": -0.001}, "isotropic_a_MHz": {"HSE06": 2.16, "DD-PBE0": 2.25, "r²SCAN": 2.31, "PBEsol": 1.83}, "axial_b_MHz": {"HSE06": 0.07, "DD-PBE0": 0.08, "r²SCAN": 0.09, "PBEsol": 0.04}, "principal_values_in_HSE06_MHz": [2.3, 2.15, 2.04], "axis_of_b_in_HSE06": "0.17 0.86 -0.48"}, {"nucleus": "¹⁷O", "count": 1, "place_Å": "0.50 -0.67 1.43", "from_the_nearest_atom_with_the_most_spin_Å": 2.03, "neighbours": "3 Al at 1.87 to 1.94 Å, 1 H at 2.03 Å and 1 Y at 2.29 Å", "spin_on_each_atom": {"HSE06": 0.065, "DD-PBE0": 0.064, "r²SCAN": 0.067, "PBEsol": 0.07}, "spin_in_its_sphere_in_HSE06": {"s": 0.006, "p": 0.054}, "isotropic_a_MHz": {"HSE06": -47.1, "DD-PBE0": -48.3, "r²SCAN": -50.1, "PBEsol": -44.5}, "core's_part_of_a_in_HSE06_MHz": 9.04, "axial_b_MHz": {"HSE06": -11.9, "DD-PBE0": -11.8, "r²SCAN": -12.3, "PBEsol": -12.1}, "principal_values_in_HSE06_MHz": [-70.9, -35.2, -35.1], "axis_of_b_in_HSE06": "0.83 -0.10 0.55", "quadrupole_coupling_eQVzz/h_MHz": {"HSE06": 2.91, "DD-PBE0": 2.93, "r²SCAN": 2.81, "PBEsol": 2.68}, "η_in_HSE06": 0.74}, {"nucleus": "¹⁷O", "count": 1, "place_Å": "-0.79 0.86 -0.92", "from_the_nearest_atom_with_the_most_spin_Å": 2.0, "neighbours": "3 Al at 1.83 to 1.96 Å, 1 H at 2.00 Å and 1 Y at 2.07 Å", "spin_on_each_atom": {"HSE06": 0.046, "DD-PBE0": 0.046, "r²SCAN": 0.047, "PBEsol": 0.049}, "spin_in_its_sphere_in_HSE06": {"s": 0.005, "p": 0.037}, "isotropic_a_MHz": {"HSE06": -47.2, "DD-PBE0": -48.1, "r²SCAN": -49.9, "PBEsol": -45.3}, "core's_part_of_a_in_HSE06_MHz": 5.78, "axial_b_MHz": {"HSE06": -8.32, "DD-PBE0": -8.34, "r²SCAN": -8.54, "PBEsol": -8.27}, "principal_values_in_HSE06_MHz": [-63.8, -38.9, -38.8], "axis_of_b_in_HSE06": "0.18 0.81 -0.56", "quadrupole_coupling_eQVzz/h_MHz": {"HSE06": 3.29, "DD-PBE0": 3.31, "r²SCAN": 3.26, "PBEsol": 3.2}, "η_in_HSE06": 0.66}, {"nucleus": "¹⁷O", "count": 1, "place_Å": "-0.27 -2.08 -0.86", "from_the_nearest_atom_with_the_most_spin_Å": 2.01, "neighbours": "4 Al at 1.87 to 2.01 Å and 1 H at 2.01 Å", "spin_on_each_atom": {"HSE06": 0.055, "DD-PBE0": 0.054, "r²SCAN": 0.056, "PBEsol": 0.059}, "spin_in_its_sphere_in_HSE06": {"s": 0.005, "p": 0.045}, "isotropic_a_MHz": {"HSE06": -43.2, "DD-PBE0": -44.3, "r²SCAN": -46.0, "PBEsol": -41.1}, "core's_part_of_a_in_HSE06_MHz": 7.44, "axial_b_MHz": {"HSE06": -10.0, "DD-PBE0": -10.0, "r²SCAN": -10.3, "PBEsol": -10.0}, "principal_values_in_HSE06_MHz": [-63.3, -33.3, -33.2], "axis_of_b_in_HSE06": "-0.43 0.77 0.48", "quadrupole_coupling_eQVzz/h_MHz": {"HSE06": 2.13, "DD-PBE0": 2.15, "r²SCAN": 2.04, "PBEsol": 1.94}, "η_in_HSE06": 0.45}, {"nucleus": "¹⁷O", "count": 1, "place_Å": "-1.97 -2.20 1.35", "from_the_nearest_atom_with_the_most_spin_Å": 2.01, "neighbours": "4 Al at 1.86 to 1.98 Å and 1 H at 2.01 Å", "spin_on_each_atom": {"HSE06": 0.056, "DD-PBE0": 0.055, "r²SCAN": 0.057, "PBEsol": 0.06}, "spin_in_its_sphere_in_HSE06": {"s": 0.005, "p": 0.046}, "isotropic_a_MHz": {"HSE06": -42.7, "DD-PBE0": -43.8, "r²SCAN": -45.5, "PBEsol": -40.1}, "core's_part_of_a_in_HSE06_MHz": 7.64, "axial_b_MHz": {"HSE06": -10.3, "DD-PBE0": -10.2, "r²SCAN": -10.6, "PBEsol": -10.4}, "principal_values_in_HSE06_MHz": [-63.2, -32.5, -32.4], "axis_of_b_in_HSE06": "0.44 0.77 -0.46", "quadrupole_coupling_eQVzz/h_MHz": {"HSE06": 2.31, "DD-PBE0": 2.33, "r²SCAN": 2.22, "PBEsol": 2.11}, "η_in_HSE06": 0.55}, {"nucleus": "¹⁷O", "count": 1, "place_Å": "-2.18 0.74 1.36", "from_the_nearest_atom_with_the_most_spin_Å": 2.06, "neighbours": "4 Al at 1.85 to 1.98 Å and 1 H at 2.06 Å", "spin_on_each_atom": {"HSE06": 0.049, "DD-PBE0": 0.048, "r²SCAN": 0.05, "PBEsol": 0.053}, "spin_in_its_sphere_in_HSE06": {"s": 0.005, "p": 0.04}, "isotropic_a_MHz": {"HSE06": -38.3, "DD-PBE0": -39.2, "r²SCAN": -40.8, "PBEsol": -36.2}, "core's_part_of_a_in_HSE06_MHz": 6.6, "axial_b_MHz": {"HSE06": -8.99, "DD-PBE0": -8.96, "r²SCAN": -9.3, "PBEsol": -9.08}, "principal_values_in_HSE06_MHz": [-56.3, -29.3, -29.2], "axis_of_b_in_HSE06": "-0.49 0.76 0.42", "quadrupole_coupling_eQVzz/h_MHz": {"HSE06": 2.25, "DD-PBE0": 2.27, "r²SCAN": 2.17, "PBEsol": 2.06}, "η_in_HSE06": 0.64}, {"nucleus": "²⁷Al", "count": 1, "place_Å": "-1.21 -0.68 2.19", "from_the_nearest_atom_with_the_most_spin_Å": 1.91, "neighbours": "6 O at 1.87 to 1.97 Å and 1 H at 1.91 Å", "spin_on_each_atom": {"HSE06": 0.004, "DD-PBE0": 0.003, "r²SCAN": 0.002, "PBEsol": 0.007}, "spin_in_its_sphere_in_HSE06": {"s": -0.003, "d": 0.006}, "isotropic_a_MHz": {"HSE06": -28.6, "DD-PBE0": -29.7, "r²SCAN": -29.2, "PBEsol": -16.6}, "axial_b_MHz": {"HSE06": 3.25, "DD-PBE0": 3.26, "r²SCAN": 3.0, "PBEsol": 3.45}, "principal_values_in_HSE06_MHz": [-31.9, -31.8, -22.1], "axis_of_b_in_HSE06": "-0.01 -0.02 1.00", "quadrupole_coupling_eQVzz/h_MHz": {"HSE06": -1.73, "DD-PBE0": -1.77, "r²SCAN": -1.65, "PBEsol": -1.56}, "η_in_HSE06": 0.99}], "agreement_between_methods": {"about": "Each is against HSE06. The overlap is 1 − Σ|s − s′|/Σ(|s| + |s′|) over all atoms, and is 1 where their spins are the same. The counts and the mean are over the shells above that have a principal value of 5 MHz or more in HSE06, and the mean is of the changes' sizes, in the principal value whose axis lies nearest to that of HSE06's largest.", "DD-PBE0": {"overlap_of_the_atoms'_spins": 0.99, "shells_with_the_same_sign_of_a": "7 of 7", "same_strongest_shell": true, "mean_change_in_the_largest_principal_value_percent": 2}, "r²SCAN": {"overlap_of_the_atoms'_spins": 0.99, "shells_with_the_same_sign_of_a": "7 of 7", "same_strongest_shell": true, "mean_change_in_the_largest_principal_value_percent": 4}, "PBEsol": {"overlap_of_the_atoms'_spins": 0.95, "shells_with_the_same_sign_of_a": "7 of 7", "same_strongest_shell": true, "mean_change_in_the_largest_principal_value_percent": 9}}, "host_crystal": {"space_group": "R-3c", "primitive_cell_Å": ["-4.7596 0.0000 0.0000", "2.3798 -4.1219 0.0000", "-2.3798 1.3740 4.3321"], "supercell_matrix": [[-2, -3, -1], [0, 2, -1], [3, 0, -1]], "nearest_image_Å": 12.7}, "run_times": ["a rough start in PBEsol or PBEsol+U, an HSE06 relaxation, and the couplings in HSE06 and then in the three other methods, in VASP (191 atoms): 5,762 s on 16 vCPUs (AMD EPYC)."]}